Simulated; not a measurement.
{"material": "Pnma Ni₂Si(100) on Cmcm Zr₃AlN(001)", "family": "joints between two conductors", "design": {"substrate": "Zr3AlN", "film": "Ni2Si", "fit": 1}, "method": "One abrupt interface between two stoichiometric slabs in vacuum, at 0 K, with the film strained to the substrate. Indices are on the axes of each space group's standard setting. Each crystal was relaxed beforehand in r²SCAN+rVV10 in VASP. The learned potential PET-MAD ranked its faces and endings, and with D3 chose the arrangement, and but for magnetic metals and some other magnets set the film's thinning and inner displacements and each slab's far face, which DFT holds as they are. r²SCAN+rVV10 in our DFT code (PAW, 480 eV, dipole correction) relaxed up to 6 Å on each side of the interface, and the same atoms of each slab alone, for up to three pairs of endings. The values are those of the pair with the highest work of separation less the cost of its two cuts, which is the potential's less what the bare slabs gain in DFT.", "check_against_measurements": {"summary": "The works were compared with published values for 30 pairs. The 6 pairs of solid elements, whose values rest on estimated surface energies, were 0.27 J/m² off (root mean square), but the 24 of a metal on a carbide, nitride or boride, mostly measured as liquid drops and then raised by 28% (the median by which the solid metals' calculated surface energies exceed their liquids' measured surface tensions), were 1.3 J/m² too high on average, and their differences hardly beat predicting none (1.15 against 1.26 J/m²). The work functions of 41 faces, nearly all of elements, were 0.31 eV off, and 0.11 eV too low on average. Works between other compounds, and the distance, are unchecked. About a fifth of the library was added after this comparison: most of its magnets, ordered alloys and semimetals, every crystal of over 24 atoms, and those with Pr, Nd or a noble gas.", "properties": {"work of separation": {"bar": "missed, with an error in a change of 1.18 J/m², against a bar of 0.45 and 1.44 for predicting no change", "least_change_taken_as_resolved": "1.45 J/m²"}, "contact potential": {"bar": "missed, with an error in a change of 0.41 eV, against a bar of 0.30 and 0.82 for predicting no change", "least_change_taken_as_resolved": "0.45 eV"}}}, "warnings": ["Nothing tests how far the two crystals would react in time, or whether this interface could be grown. Other faces, endings or oxygen contents can give very different values."], "substrate": {"formula": "Zr3AlN", "space_group": "Cmcm", "lattice_lengths_A": [3.361, 11.527, 8.983], "face": "(001)", "cells_in_the_ending": 1, "outer_planes_before_relaxing": "ZrAl, Zr at 1.9 Å, N at 2.2 Å, Zr at 2.6 Å", "on_the_relaxed_bare_face": "each element's outermost atom lies at a depth of 0.0 Å for Al, 0.2 Å for Zr and 2.3 Å for N", "bare_work_function_eV": 3.93}, "film": {"formula": "Ni2Si", "space_group": "Pnma", "lattice_lengths_A": [4.913, 3.698, 6.996], "face": "(100)", "cells_in_the_ending": 1, "outer_planes_before_relaxing": "Ni, Ni at 0.4 Å, NiSi at 1.1 Å, NiSi at 1.7 Å", "on_the_relaxed_bare_face": "each element's outermost atom lies at a depth of 0.0 Å for Ni and 0.6 Å for Si", "note": "The lattice lengths are the unstrained crystal's, and the bare levels the strained film's.", "bare_work_function_eV": 4.61}, "fit": "3 cells of Ni₂Si(100) on 4 of Zr₃AlN(001), with [001] along [100], in 77.5 Å² and 150 atoms; the film is strained by +3.9% and −3.9% in the plane and +0.2% along its normal", "values": {"work_of_separation_J_per_m2": 4.09, "shortest_distance_across_A": 2.32, "contact_potential_eV": 0.68}, "standard_errors": {}, "definitions": {"work_of_separation_J_per_m2": "The energy to part the interface into two relaxed slabs, with the film still strained.", "shortest_distance_across_A": "The shortest distance between an atom of the substrate and one of the film.", "contact_potential_eV": "The film's work function less the substrate's, on the bare faces that join."}, "search": ["the learned potential PET-MAD, with D3's dispersion, relaxed 96 placings of 6 pairs of endings, and has a work of separation of 4.20 J/m² for this one", "Zr₃AlN ends, before relaxing and in one cell of its face, in ZrAl, Zr at 1.9 Å, N at 2.2 Å, Zr at 2.6 Å", "Ni₂Si ends, before relaxing and in one cell of its face, in Ni, Ni at 0.4 Å, NiSi at 1.1 Å, NiSi at 1.7 Å"], "other_endings": ["in the same DFT with Ni₂Si ending in Ni, NiSi at 0.7 Å, NiSi at 1.3 Å, Ni at 2.0 Å, which ranks 0.35 J/m² behind: contact potential +0.81 eV and work of separation 3.75 J/m², with a bare work function of 4.74 eV for Ni₂Si and Ni–Al nearest across (its joined cell's furthest atom, of Ni, moved 0.85 Å)", "in the same DFT with Zr₃AlN ending in Zr, N at 0.4 Å, Zr at 0.8 Å, ZrAl at 2.6 Å, which ranks 0.44 J/m² behind: contact potential +1.04 eV and work of separation 3.63 J/m², with a bare work function of 3.58 eV for Zr₃AlN and Ni–N nearest across (its joined cell's furthest atom, of Ni, moved 1.46 Å; less sure, for a rearranged joined cell)"], "bonding": "shortest distance across 2.32 Å (Ni–Al, the film's atom first); contacts within 1.17 times their covalent radii and 0.7 Å of both atoms' shortest: Ni–Al 15.5 per nm² at 2.32–2.67 Å, Ni–Zr 21.9 per nm² at 2.46–3.09 Å, Si–Al 1.3 per nm² at 2.64 Å, Si–Zr 6.5 per nm² at 2.73–2.95 Å", "structure": {"cell_A": [[-6.722, 0.0, 0.0], [0.0, -11.527, 0.0], [0.0, 0.0, 38.4]], "symbols": "Zr N Zr Zr Al Zr N Zr Zr Al Zr N Zr Zr Al Zr N Zr Zr Al Zr N Zr Zr Al Zr N Zr Zr Al Zr N Zr Zr Al Zr N Zr Zr Al Zr N Zr Zr Al Zr N Zr Zr Al Zr N Zr Zr Al Zr N Zr Zr Al Ni Si Si Ni Ni Ni Ni Si Si Ni Ni Ni Ni Si Si Ni Ni Ni Ni Si Si Ni Ni Ni Ni Si Si Ni Ni Ni Ni Si Si Ni Ni Ni Ni Si Si Ni Ni Ni Ni Si Si Ni Ni Ni Ni Si Si Ni Ni Ni Ni Si Si Ni Ni Ni Ni Si Si Ni Ni Ni Ni Si Si Ni Ni Ni Ni Si Si Ni Ni Ni Ni Si Si Ni Ni Ni Ni Si Si Ni Ni Ni", "substrate_atoms": 60, "positions_from_the_learned_potential_A": [[-1.68, -1.49, 7.13], [-5.05, -5.87, 7.37], [-3.36, -4.38, 7.82], [-3.36, -0.55, 9.69], [-1.68, -2.89, 9.64], [-3.36, -4.3, 11.52], [-5.04, -5.76, 11.91], [-1.68, -1.46, 12.29], [-1.66, -5.25, 14.15], [-3.36, -2.91, 14.13], [-1.68, -1.45, 16.02], [-5.04, -5.74, 16.34], [-3.32, -4.32, 16.68], [-3.37, -0.32, 18.56], [-1.81, -2.88, 18.51], [-0.0, -7.25, 7.13], [-3.37, -0.11, 7.37], [-1.68, -10.14, 7.82], [-1.68, -6.32, 9.69], [-6.72, -8.65, 9.64], [-1.68, -10.06, 11.52], [-3.36, 0.0, 11.91], [-6.72, -7.23, 12.29], [-0.01, -11.0, 14.14], [-1.67, -8.66, 14.16], [-6.7, -7.22, 16.05], [-3.37, -11.51, 16.33], [-1.71, -10.0, 16.79], [-1.63, -6.49, 18.61], [-6.65, -8.83, 18.64], [-5.04, -1.49, 7.13], [-1.69, -5.87, 7.37], [-0.0, -4.38, 7.82], [-6.72, -0.55, 9.69], [-5.04, -2.89, 9.64], [-0.0, -4.3, 11.52], [-1.68, -5.76, 11.91], [-5.04, -1.46, 12.29], [-5.05, -5.22, 14.14], [-6.72, -2.91, 14.16], [-5.03, -1.49, 16.05], [-1.64, -5.77, 16.41], [-6.7, -4.23, 16.82], [-0.05, -0.6, 18.63], [-4.66, -2.96, 18.91], [-3.36, -7.25, 7.13], [-0.01, -0.11, 7.37], [-5.04, -10.14, 7.82], [-5.04, -6.32, 9.69], [-3.36, -8.65, 9.64], [-5.04, -10.06, 11.52], [0.0, 0.0, 11.91], [-3.36, -7.23, 12.29], [-3.36, -10.98, 14.13], [-5.05, -8.66, 14.14], [-3.37, -7.24, 16.05], [-0.03, -0.01, 16.39], [-5.1, -10.11, 16.67], [-4.97, -5.95, 18.59], [-3.74, -8.62, 18.71], [-1.37, -3.34, 31.27], [-3.62, -3.34, 31.16], [-0.25, -5.26, 30.86], [-4.73, -5.26, 30.73], [-2.43, -5.26, 30.06], [-6.03, -3.34, 29.84], [-3.74, -3.34, 28.87], [-1.49, -3.34, 28.95], [-4.87, -5.26, 28.43], [-0.4, -5.26, 28.4], [-2.71, -5.26, 27.56], [-5.7, -3.34, 27.31], [-1.31, -3.34, 26.6], [-3.54, -3.34, 26.43], [-0.18, -5.26, 26.06], [-4.67, -5.26, 25.9], [-2.34, -5.34, 25.11], [-6.04, -3.33, 24.92], [-3.72, -3.4, 24.04], [-1.47, -3.36, 24.23], [-4.87, -5.31, 23.6], [-0.4, -5.25, 23.5], [-2.78, -5.52, 22.56], [-5.81, -3.28, 22.48], [-1.49, -3.49, 22.0], [-3.73, -3.27, 21.62], [-0.61, -5.48, 21.16], [-5.01, -5.19, 21.22], [-2.79, -4.57, 19.99], [-0.03, -3.71, 19.86], [-1.37, -7.18, 31.27], [-3.62, -7.18, 31.16], [-0.25, -9.1, 30.86], [-4.73, -9.1, 30.73], [-2.43, -9.1, 30.06], [-6.03, -7.18, 29.84], [-3.74, -7.18, 28.87], [-1.49, -7.18, 28.95], [-4.87, -9.1, 28.43], [-0.4, -9.1, 28.4], [-2.71, -9.1, 27.56], [-5.7, -7.18, 27.31], [-1.31, -7.19, 26.6], [-3.54, -7.18, 26.43], [-0.18, -9.1, 26.06], [-4.67, -9.11, 25.9], [-2.3, -9.11, 25.15], [-6.13, -7.16, 24.94], [-3.75, -7.26, 24.14], [-1.5, -7.22, 23.89], [-4.83, -9.14, 23.56], [-0.35, -9.16, 23.53], [-2.64, -9.4, 22.73], [-5.81, -7.2, 22.58], [-1.52, -7.57, 21.6], [-3.52, -6.84, 20.78], [-0.04, -9.33, 21.23], [-4.41, -8.82, 21.27], [-2.0, -9.61, 19.97], [-6.12, -7.3, 20.3], [-1.37, -11.02, 31.27], [-3.62, -11.02, 31.16], [-0.25, -1.42, 30.86], [-4.73, -1.42, 30.73], [-2.43, -1.42, 30.06], [-6.03, -11.02, 29.84], [-3.74, -11.02, 28.87], [-1.49, -11.02, 28.95], [-4.87, -1.42, 28.43], [-0.4, -1.42, 28.4], [-2.71, -1.42, 27.56], [-5.7, -11.03, 27.31], [-1.31, -11.03, 26.6], [-3.54, -11.02, 26.43], [-0.18, -1.41, 26.06], [-4.67, -1.42, 25.9], [-2.34, -1.43, 25.16], [-6.14, -11.06, 24.87], [-3.8, -11.07, 24.2], [-1.56, -11.06, 23.99], [-4.94, -1.45, 23.6], [-0.45, -1.44, 23.49], [-2.86, -1.34, 22.75], [-5.55, -11.02, 22.34], [-1.2, -11.27, 21.65], [-3.43, -11.06, 21.28], [-0.25, -1.74, 21.21], [-4.8, -1.38, 20.81], [-2.36, -1.75, 20.44], [-5.16, -10.46, 19.75]], "relaxed_positions_A": [[-1.68, -1.49, 7.13], [-5.05, -5.87, 7.37], [-3.36, -4.38, 7.82], [-3.36, -0.55, 9.69], [-1.68, -2.89, 9.64], [-3.36, -4.3, 11.52], [-5.04, -5.76, 11.91], [-1.68, -1.46, 12.29], [-1.68, -5.25, 14.16], [-3.36, -2.91, 14.14], [-1.69, -1.44, 16.02], [-5.04, -5.74, 16.35], [-3.34, -4.29, 16.71], [-3.38, -0.4, 18.54], [-1.77, -2.87, 18.55], [-0.0, -7.25, 7.13], [-3.37, -0.11, 7.37], [-1.68, -10.14, 7.82], [-1.68, -6.32, 9.69], [-6.72, -8.65, 9.64], [-1.68, -10.06, 11.52], [-3.36, 0.0, 11.91], [-6.72, -7.23, 12.29], [-0.0, -11.01, 14.14], [-1.68, -8.66, 14.17], [-6.71, -7.21, 16.05], [-3.36, -11.51, 16.34], [-1.7, -10.0, 16.79], [-1.63, -6.42, 18.66], [-6.63, -8.78, 18.6], [-5.04, -1.49, 7.13], [-1.69, -5.87, 7.37], [-0.0, -4.38, 7.82], [-6.72, -0.55, 9.69], [-5.04, -2.89, 9.64], [-0.0, -4.3, 11.52], [-1.68, -5.76, 11.91], [-5.04, -1.46, 12.29], [-5.04, -5.24, 14.15], [-6.72, -2.91, 14.16], [-5.05, -1.47, 16.04], [-1.65, -5.75, 16.43], [-6.71, -4.23, 16.82], [-0.05, -0.54, 18.66], [-4.83, -2.99, 18.95], [-3.36, -7.25, 7.13], [-0.01, -0.11, 7.37], [-5.04, -10.14, 7.82], [-5.04, -6.32, 9.69], [-3.36, -8.65, 9.64], [-5.04, -10.06, 11.52], [0.0, 0.0, 11.91], [-3.36, -7.23, 12.29], [-3.37, -11.0, 14.14], [-5.05, -8.66, 14.14], [-3.36, -7.22, 16.06], [-0.03, -0.01, 16.41], [-5.07, -10.09, 16.68], [-4.97, -5.99, 18.59], [-3.65, -8.66, 18.75], [-1.36, -3.34, 31.35], [-3.6, -3.34, 31.24], [-0.23, -5.26, 30.94], [-4.71, -5.26, 30.81], [-2.42, -5.26, 30.14], [-6.01, -3.34, 29.92], [-3.72, -3.35, 28.95], [-1.47, -3.34, 29.03], [-4.86, -5.27, 28.51], [-0.38, -5.26, 28.48], [-2.7, -5.26, 27.64], [-5.68, -3.35, 27.39], [-1.29, -3.35, 26.68], [-3.53, -3.34, 26.52], [-0.17, -5.26, 26.14], [-4.66, -5.27, 25.98], [-2.29, -5.36, 25.14], [-6.1, -3.31, 24.97], [-3.76, -3.39, 24.14], [-1.52, -3.36, 24.2], [-4.85, -5.34, 23.66], [-0.37, -5.22, 23.57], [-2.77, -5.57, 22.56], [-5.76, -3.27, 22.53], [-1.45, -3.54, 21.96], [-3.7, -3.27, 21.67], [-0.63, -5.63, 21.32], [-5.01, -5.18, 21.25], [-2.87, -4.52, 19.95], [-0.14, -4.1, 19.76], [-1.36, -7.19, 31.35], [-3.6, -7.18, 31.24], [-0.23, -9.11, 30.94], [-4.71, -9.1, 30.81], [-2.42, -9.11, 30.14], [-6.01, -7.18, 29.92], [-3.72, -7.19, 28.95], [-1.47, -7.18, 29.03], [-4.86, -9.11, 28.51], [-0.38, -9.11, 28.48], [-2.7, -9.11, 27.64], [-5.68, -7.19, 27.39], [-1.29, -7.19, 26.68], [-3.53, -7.18, 26.52], [-0.17, -9.1, 26.14], [-4.66, -9.11, 25.98], [-2.23, -9.1, 25.18], [-6.2, -7.19, 24.96], [-3.74, -7.27, 24.23], [-1.51, -7.24, 23.76], [-4.87, -9.12, 23.64], [-0.38, -9.2, 23.43], [-2.73, -9.45, 22.77], [-5.78, -7.19, 22.61], [-1.6, -7.72, 21.47], [-3.58, -6.83, 20.78], [0.0, -9.38, 21.17], [-4.41, -8.84, 21.26], [-1.87, -9.83, 19.82], [-6.12, -7.3, 20.32], [-1.36, -11.03, 31.35], [-3.6, -11.03, 31.24], [-0.23, -1.42, 30.94], [-4.71, -1.42, 30.81], [-2.42, -1.42, 30.14], [-6.01, -11.03, 29.92], [-3.72, -11.03, 28.95], [-1.47, -11.03, 29.03], [-4.86, -1.42, 28.51], [-0.38, -1.42, 28.48], [-2.7, -1.42, 27.64], [-5.68, -11.03, 27.39], [-1.29, -11.03, 26.68], [-3.53, -11.03, 26.52], [-0.17, -1.42, 26.14], [-4.66, -1.43, 25.98], [-2.28, -1.43, 25.21], [-6.22, -11.06, 24.89], [-3.82, -11.05, 24.32], [-1.6, -11.08, 23.95], [-4.99, -1.42, 23.72], [-0.48, -1.46, 23.43], [-2.95, -1.32, 22.79], [-5.46, -11.0, 22.37], [-1.14, -11.32, 21.65], [-3.37, -11.06, 21.23], [-0.2, -1.87, 21.11], [-4.77, -1.35, 20.86], [-2.35, -1.72, 20.49], [-5.13, -10.46, 19.72]], "largest_force_eV_per_A": 0.049}, "run_times": ["structure search with the learned potential PET-MAD and D3 (150 atoms): 702 s on 16 vCPUs (AMD EPYC).", "r²SCAN+rVV10 relaxation of a slab in our DFT code, 7 runs (60 to 150 atoms): 58 to 504 s each on 16 vCPUs (AMD EPYC).", "r²SCAN+rVV10 single point of a slab in our DFT code, 3 runs (150 atoms): 298 to 328 s each on 60 vCPUs (Intel Xeon).", "r²SCAN+rVV10 single point of a slab in our DFT code, 4 runs (60 to 90 atoms): 83 to 263 s each on 16 vCPUs (AMD EPYC)."]}